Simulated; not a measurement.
{"title": "HCl breaking the Si–N back bond of (*N)₂SiF₂, on β-Si₃N₄(0001) with 6.0 F and 6.0 NH per nm² (after 1 HF)", "sort": "cleavage of a back bond", "process": "chemical etching, by neutral molecules or atoms in a vacuum, with no ions, light or solvent", "equation": "(*N)₂SiF₂ + HCl(g) → (*N)SiClF₂ + *NH", "notation": "A star marks an atom that is bound to the rest of the solid, a dot a dangling bond, and (g) one molecule or atom in the gas.", "surface": "β-Si₃N₄(0001) with 6.0 F and 6.0 NH per nm². The surface had already been through (*N)₂(*NH)SiF + HF(g) → (*N)₂SiF₂···*NH₂. Each earlier step gave the lowest such product that a search found, whatever its barrier. The reacting atom also has a dative bond to *NH₂, which the step's equation leaves out.", "molecules": ["HCl, hydrogen chloride"], "series": [{"series": "A molecule breaks one of a surface atom's bonds (the proton's relay: none; the surface: β-Si₃N₄(0001) with 6.0 F and 6.0 NH per nm²; the site: 1; the bond: to *N (a back bond); the atom's end groups: F₂; the atom's bonds to the solid: 2; the earlier steps: 1 × HF)", "what_changes": "the etchant", "here": "HCl"}, {"series": "A molecule breaks one of a surface atom's bonds (the etchant: HCl; the proton's relay: none; the atom's end groups: F₂; the atom's bonds to the solid: 2; the earlier steps: 1 × HF; the kind of bond: one to the solid)", "what_changes": "the surface and its site, and where an atom has unlike bonds the one that breaks", "here": "β-Si₃N₄(0001) with 6.0 F and 6.0 NH per nm²; site 1; (*N)₂SiF₂; bond to *N (a back bond)"}, {"series": "A molecule breaks one of a surface atom's bonds (the etchant: HCl; the proton's relay: none; the surface: β-Si₃N₄(0001) with 6.0 F and 6.0 NH per nm²; the site: 1; the atom's end groups at first: F; the kind of bond: one to the solid; the earlier steps' gas: HF)", "what_changes": "the number of earlier steps on that atom, and where an atom has unlike bonds the one that breaks", "here": "1, (*N)₂SiF₂, bond to *N (a back bond)"}], "method": {"slab": "The slab was cut from the bulk crystal, with five atomic planes. Its lowest layers are held at the bulk's places, and their cut bonds are capped with H. Its top was annealed with the learned potential PET-MAD-S 1.6, and r²SCAN+rVV10 then chose among several forms. For this record DFT relaxed all but the 60 held atoms of the slab's 143 (Si₄₅N₆₀H₂₈F₁₀), in a periodic cell of 13.16 by 13.16 Å at 120° (1.50 nm²) that is 25 Å high. The cell's sides and the held atoms' places were set beforehand, with our DFT code, another plane-wave PAW code.", "dft": "Plane-wave PAW DFT in VASP 6.6.1, with a cutoff of 500 eV, the Γ point alone, Gaussian smearing of 0.01 eV and a dipole correction. Each gas is one molecule in a box, at the same cutoff. The PAW datasets are VASP's Cl_h, F_GW_new, H_GW, N_GW_new and Si, whose projectors are applied in real space on slabs. Structures were converged on r²SCAN+rVV10's own forces, to 0.03 eV/Å unless a doubt says otherwise, by our optimiser, in which a learned potential only chooses the next point. Each energy is then a single point from a fresh start, with its total moment held at a whole number. Where a closed shell on a slab had orbitals that polarise easily, or a narrow gap, a start with opposed moments was tried too, and a triplet if that won, if the gap was narrow or, in r²SCAN+rVV10, if one atom had filled and empty levels close together. A molecule with a small gap was tried at other total moments. Other methods began from r²SCAN+rVV10's moments, and on a slab kept an open shell's total. The lowest state is given, and that search can miss a lower one. The values in HSE06-D3(BJ), rev-vdW-DF2 and RPBE are such single points on r²SCAN+rVV10's structures, and not those methods' own minima or saddles. RPBE has no dispersion term, so can put a state that dispersion binds, as it does a large adsorbed molecule, far too high. Short launches in RPBE start each run, seed its spins, and print the charges of r²SCAN+rVV10's orbitals, which they then hold still. Their energies and forces, of which VASP can warn, aren't used. HSE06's exact exchange is on VASP's coarser grid (PRECFOCK = Fast), which by an estimate puts about 1% of such cases off by 0.02 to 0.05 eV, or over 10% of a small value.", "search": "Paths were searched with the potential PET-MAD (PET-MAD-S 1.6, learned from r²SCAN without spin), with D3(BJ) added. From 2 choices of reacting atoms it relaxed 113 poses with the bonds half made, tried to climb from 8 of them to saddles, and drove the bonds from 26 other starts, and found 24 paths, repeats included. 3 of the lowest paths were then tried in DFT. The record gives one that runs downhill from the gas if there is one, and otherwise the lowest, preferring those without side reactions. Each saddle has a negative curvature in DFT, and was followed down on both sides. A lower path, or another reaction altogether, may exist. Any barrier between the gas and the path's start wasn't searched for in DFT. Beside those counts, a second search from 25 new starts, with another learned potential, offered DFT one further path. The path that is given came from it. The lowest product was also sought by a second search, from new starts. Adsorbed forms were then sought again, by 226 relaxations on PET-MAD, this time also keeping those in which a proton passes to a base. Some began on the nearby NH₂ groups, which was only tried for hydrogen halides. DFT relaxed none of the new forms.", "clusters": "A value “on a cluster” is the slab's in HSE06-D3(BJ), plus the named method's less HSE06-D3(BJ)'s on H13ClF2N4Si4, which is cut from each structure around the reacting atoms, with H on its 10 cut bonds. A gas is its own cluster. Those runs are PySCF's, all-electron and scalar-relativistic (X2C), with density fitting and no counterpoise correction. The functionals are in x2c-TZVPPall with added diffuse functions, and the VV10 and rVV10 terms are evaluated on densities that were converged without them. CCSD(T) is on restricted Hartree–Fock orbitals in x2c-TZVPPall, with a frozen core, and without the empty natural orbitals that MP2 and HSE06 hardly fill. MP2 adds those orbitals and the step to x2c-QZVPPall with diffuse functions, without extrapolating. Whatever the cluster leaves out, such as most of a molecule's binding by dispersion, stays the hybrid's. As a test of the cut, the change from r²SCAN+rVV10 to HSE06-D3(BJ) in the barrier differs by 0.04 eV between cluster and slab, or 2% of that value. In six steps of deposition, ωB97M-V's values on a cluster lay a mean 0.07 eV (6%) from its values on the whole slab in our DFT code, mostly binding more, and 0.19 eV (25%) for one adsorption.", "zero_point_terms": "They are harmonic, from the vibrations of 12 atoms at and around the reacting bonds, with all the others held. DFT's are from central differences of 0.03 Å, which soften the turning of an X–H, so that a free H₂'s or HF's reads up to about 200i cm⁻¹. "}, "known_errors": ["Where 17 saddles from the same search were set against experiments, mostly for small molecules on silicon and metals, r²SCAN+rVV10's energy from the gas was off by 0.38 eV on average (70% of their mean size), and too low in 16. Against seven measured activation energies of eliminations from silanes, halodisilanes and germanes in the gas, r²SCAN+rVV10 with zero-point terms was off by 0.18 eV on average (8%), and missed our mark on the changes between like reactions (0.28 eV off, or about 100% of their mean size). On those molecules ωB97M-V (7%) and CCSD(T) (5%) met our marks. The highest step of one atom's removal didn't predict the measured activation energies of eight whole etches of Si and SiO₂, and missed our mark. Three of those, all by halogens or their atoms, had a stage for which no path to a stable product was found, and the other five were off by 0.8 eV on average (about 80%). These checks, and any counts of repeated searches, are from calculations in our DFT code, another code. The quickest 26 of 28 steps that were searched afresh in both codes had the same sort of outcome, though in one a search found only a part of the path. Their r²SCAN+rVV10 barriers and other energies differed by a mean 0.018 eV (under 2%), and by at most 0.05 eV but for two reaction energies (0.13 and 0.28 eV), whose searches probably found different products. The other 2 weren't compared.", "In a random 44 steps with a whole barrier, a harder search from another seed moved that by a mean 0.04 eV (3%), and lowered no highest saddle by over 0.05 eV, but in two it found only a barrier 0.3 or 0.5 eV (5 or 48%) higher. Of eight with a partial or stray path, it lowered one by 1.05 eV (75% of those barriers' mean). Of 11 with no barrier, it gave a saddle in one. ", "Energies are electronic ones, extrapolated to no smearing, with no zero-point, thermal or entropy terms and no spin–orbit coupling. They hold for this slab and coverage, and the slab's size wasn't varied for this case.", "A lower adsorbed form may still lie nearby. ", "A surface that earlier steps prepared may not be in its lowest form. "], "doubts": ["Some of these results are doubtful; see the notes after them."], "reacting_bonds": {"mechanism_searched": "The reacting Si atom gains Cl, and the N atom from which it parts gains H.", "site_and_mechanism": "directly", "bonds_to_form": ["Si85–Cl144", "N79–H145"], "bonds_to_break": ["Cl144–H145", "Si85–N79"]}, "outcome": "One saddle was found on the path.", "values": [{"quantity": "barrier", "definition": "The energy of the saddle less that of the path's start.", "eV": {"r²SCAN+rVV10": 2.28, "CCSD(T) on a cluster": 2.45, "HSE06-D3(BJ)": 2.31, "rev-vdW-DF2": 2.21, "RPBE": 2.9, "ωB97M-V on a cluster": 2.41}, "agreement": "The slab's 3 methods with dispersion span 0.10 eV, or 4% of r²SCAN+rVV10's value.", "zero_point_term_to_add_eV": {"r²SCAN+rVV10": -0.04}}, {"quantity": "saddle's energy from the gas", "definition": "The energy of the saddle less that of the reactants apart. It's negative where the saddle lies below the gas's level.", "eV": {"r²SCAN+rVV10": 1.92, "CCSD(T) on a cluster": 2.14, "HSE06-D3(BJ)": 1.96, "rev-vdW-DF2": 1.9, "RPBE": 2.87, "ωB97M-V on a cluster": 2.08}, "agreement": "The slab's 3 methods with dispersion agree on the sign, and span 0.06 eV, or 3% of r²SCAN+rVV10's value. RPBE, without dispersion, has the same sign as r²SCAN+rVV10.", "zero_point_term_to_add_eV": {"r²SCAN+rVV10": 0.01}}, {"quantity": "reverse barrier", "definition": "The energy of the saddle less that of the path's end.", "eV": {"r²SCAN+rVV10": 2.95, "CCSD(T) on a cluster": 3.06, "HSE06-D3(BJ)": 2.9, "rev-vdW-DF2": 2.82, "RPBE": 3.93, "ωB97M-V on a cluster": 3.0}, "agreement": "The slab's 3 methods with dispersion span 0.13 eV, or 4% of r²SCAN+rVV10's value.", "zero_point_term_to_add_eV": {"r²SCAN+rVV10": -0.1}}, {"quantity": "adsorption energy", "definition": "The energy of the path's start less that of the reactants apart. It's negative where the gas binds, before it reacts. Only places near the reacting sites were searched.", "eV": {"r²SCAN+rVV10": -0.36, "CCSD(T) on a cluster": -0.31, "HSE06-D3(BJ)": -0.35, "rev-vdW-DF2": -0.32, "RPBE": -0.03, "ωB97M-V on a cluster": -0.33}, "agreement": "The slab's 3 methods with dispersion agree on the sign, and span 0.04 eV, or 11% of r²SCAN+rVV10's value.", "zero_point_term_to_add_eV": {"r²SCAN+rVV10": 0.05}}, {"quantity": "reaction energy", "definition": "The energy of the path's end less that of the reactants apart. It's negative where the step releases energy. The product is the minimum in which this path ends, and may not be the lowest.", "eV": {"r²SCAN+rVV10": -1.03, "CCSD(T) on a cluster": -0.92, "HSE06-D3(BJ)": -0.94, "rev-vdW-DF2": -0.92, "RPBE": -1.06, "ωB97M-V on a cluster": -0.92}, "agreement": "The slab's 3 methods with dispersion agree on the sign, and span 0.11 eV, or 11% of r²SCAN+rVV10's value. RPBE, without dispersion, has the same sign as r²SCAN+rVV10.", "zero_point_term_to_add_eV": {"r²SCAN+rVV10": 0.11}}, {"quantity": "reaction energy to the lowest product found", "definition": "The same equation's energy, to the lowest product of a separate search over sites and conformers, which a learned potential proposed and DFT relaxed. No path to that product was calculated. This case's series take this value. Its route or site: directly. In it N79 is bonded to H145, Si43 and Si67; Si85 is bonded to F133, F142, N94 and Cl144; Cl144 is bonded to Si85; H145 is bonded to N79. The lowest product also has Si85–N99 parted, which its energy includes. r²SCAN+rVV10 chose that product, and in RPBE the record's other one is lower.", "eV": {"r²SCAN+rVV10": -1.12, "HSE06-D3(BJ)": -1.0, "rev-vdW-DF2": -0.97, "RPBE": -0.98}, "agreement": "The slab's 3 methods with dispersion agree on the sign, and span 0.15 eV, or 13% of r²SCAN+rVV10's value. RPBE, without dispersion, has the same sign as r²SCAN+rVV10."}], "rate_constants": {"about": "log₁₀ of rates in s⁻¹ over one saddle at one site, by harmonic transition-state theory. Each takes its method's energies, and r²SCAN+rVV10's quantum vibrations of the atoms that the zero-point terms cover, with those under 50 cm⁻¹ raised to that. The spread is that of the methods with dispersion. It isn't the whole error, since tunnelling, other paths, anharmonic motion and the other atoms' entropy are left out. None is given where a barrier is too low for the theory, or from a molecule that the method binds by under 3kT. They haven't been checked against measurements, and aren't rates of growth or etching.", "tables": [{"of": "From the gas over the saddle. It's for a free site and an ideal gas at 1 Torr, and holds while adsorbed molecules mostly desorb again. None is given where they would mostly fill the site.", "rates": [{"celsius": 25, "log10_per_second": {"r²SCAN+rVV10": -30.4, "CCSD(T) on a cluster": -34.2, "HSE06-D3(BJ)": -31.1, "rev-vdW-DF2": -30.0, "RPBE": -46.5, "ωB97M-V on a cluster": -33.1}, "spread_in_decades": 4.2}, {"celsius": 250, "log10_per_second": {"r²SCAN+rVV10": -16.6, "CCSD(T) on a cluster": -18.7, "HSE06-D3(BJ)": -17.0, "rev-vdW-DF2": -16.4, "RPBE": -25.7, "ωB97M-V on a cluster": -18.1}, "spread_in_decades": 2.3}, {"celsius": 600, "log10_per_second": {"r²SCAN+rVV10": -9.1, "CCSD(T) on a cluster": -10.4, "HSE06-D3(BJ)": -9.4, "rev-vdW-DF2": -9.0, "RPBE": -14.6, "ωB97M-V on a cluster": -10.1}, "spread_in_decades": 1.4}]}, {"of": "From the path's start over the saddle. The molecule can desorb instead, so this doesn't rank gases by how readily they react.", "rates": [{"celsius": 25, "log10_per_second": {"r²SCAN+rVV10": -26.5, "CCSD(T) on a cluster": -29.4, "HSE06-D3(BJ)": -26.9, "rev-vdW-DF2": -25.4, "RPBE": null, "ωB97M-V on a cluster": -28.6}, "spread_in_decades": 4.0}, {"celsius": 250, "log10_per_second": {"r²SCAN+rVV10": -10.4, "CCSD(T) on a cluster": -12.0, "HSE06-D3(BJ)": -10.6, "rev-vdW-DF2": -9.7, "RPBE": null, "ωB97M-V on a cluster": -11.6}, "spread_in_decades": 2.3}, {"celsius": 600, "log10_per_second": {"r²SCAN+rVV10": -1.8, "CCSD(T) on a cluster": -2.8, "HSE06-D3(BJ)": -2.0, "rev-vdW-DF2": -1.4, "RPBE": null, "ωB97M-V on a cluster": -2.6}, "spread_in_decades": 1.4}]}, {"of": "Backwards from the path's end over the saddle.", "rates": [{"celsius": 25, "log10_per_second": {"r²SCAN+rVV10": -36.7, "CCSD(T) on a cluster": -38.6, "HSE06-D3(BJ)": -35.7, "rev-vdW-DF2": -34.4, "RPBE": -53.2, "ωB97M-V on a cluster": -37.5}, "spread_in_decades": 4.2}, {"celsius": 250, "log10_per_second": {"r²SCAN+rVV10": -16.2, "CCSD(T) on a cluster": -17.2, "HSE06-D3(BJ)": -15.6, "rev-vdW-DF2": -14.9, "RPBE": -25.6, "ωB97M-V on a cluster": -16.6}, "spread_in_decades": 2.3}, {"celsius": 600, "log10_per_second": {"r²SCAN+rVV10": -5.2, "CCSD(T) on a cluster": -5.9, "HSE06-D3(BJ)": -4.9, "rev-vdW-DF2": -4.5, "RPBE": -10.9, "ωB97M-V on a cluster": -5.5}, "spread_in_decades": 1.4}]}]}, "states": {"about": "All of these are r²SCAN+rVV10's, unless a key names another method. An atom's number is its place in the cell, and a bonded neighbour is any atom within about 1.3 times the sum of the covalent radii, which at a saddle can be a mere contact. Energies count from the surface before the step, with any arriving gas far away. An imaginary wavenumber is from DFT's curvature along a direction that the optimiser's model gave, so its size is roughly a lower limit. Stiff vibrations are the harmonic ones above 1300 cm⁻¹, of the atoms around the reacting bonds alone. A slab's gap and edges are those of the whole thin slab at its k-points, surface states and underside included, so they aren't the material's own. Where a molecule has no bound empty level, its LUMO is a state of its box. The dipole is the whole cell's, and is positive where its positive end is on top. Bader's charges are from VASP's smooth valence density, in basins that critic2 found, and in tests lay up to 0.23 e from those of our DFT code (about 6% of Si's, and 10% of H's). ", "in_order": [{"state": "the surface before the step", "is": "a minimum", "lengths_Å": {"Si85–N79": 1.82}, "stiff_vibrations_per_cm": [1582, 3388, 3413], "bonded_neighbours_Å": {"N79": "Si67 1.73, Si43 1.73, Si85 1.82", "Si85": "F133 1.65, F142 1.66, N94 1.74, N79 1.82, N99 1.96"}, "bader_charges_e": {"N79": -2.29, "Si85": 3.18}, "gap_eV": {"r²SCAN+rVV10": 4.61, "HSE06-D3(BJ)": 5.0}, "band_edges_from_the_vacuum_eV": {"r²SCAN+rVV10": {"highest_filled": -6.47, "lowest_empty": -1.86}, "HSE06-D3(BJ)": {"highest_filled": -7.13, "lowest_empty": -2.13}}, "dipole_e_Å": -1.12}, {"state": "the arriving gas", "is": "a molecule of HCl", "lengths_Å": {"Cl144–H145": 1.28}, "stiff_vibrations_per_cm": [2979], "bonded_neighbours_Å": {"Cl144": "H145 1.28", "H145": "Cl144 1.28"}, "bader_charges_e": {"Cl144": -0.3, "H145": 0.3}, "homo_lumo_gap_eV": {"r²SCAN+rVV10": 7.79, "HSE06-D3(BJ)": 8.3}}, {"state": "the path's start", "is": "a minimum", "energy_eV": -0.36, "lengths_Å": {"Si85–Cl144": 4.17, "N79–H145": 4.34, "Cl144–H145": 1.3, "Si85–N79": 1.81}, "stiff_vibrations_per_cm": [1572, 2748, 3384, 3410], "bonded_neighbours_Å": {"N79": "Si43 1.73, Si67 1.73, Si85 1.81", "Si85": "F133 1.65, F142 1.69, N94 1.73, N79 1.81, N99 1.94", "Cl144": "H145 1.30", "H145": "Cl144 1.30"}, "bader_charges_e": {"N79": -2.3, "Si85": 3.18, "Cl144": -0.38, "H145": 0.38, "sum over the atoms from the gas": 0.0}, "gap_eV": {"r²SCAN+rVV10": 4.61, "HSE06-D3(BJ)": 5.0}, "dipole_e_Å": -1.28}, {"state": "the saddle", "is": "a saddle", "energy_eV": 1.92, "lengths_Å": {"Si85–Cl144": 2.55, "N79–H145": 1.56, "Cl144–H145": 1.48, "Si85–N79": 2.05}, "angles_deg": {"H145–Cl144–Si85": 58, "N79–Si85–Cl144": 78, "Cl144–H145–N79": 149, "Si85–N79–H145": 72}, "imaginary_wavenumber_per_cm": 727, "stiff_vibrations_per_cm": [1595, 3324, 3432], "bonded_neighbours_Å": {"N79": "Si67 1.77, Si43 1.80, Si85 2.05", "Si85": "F133 1.63, F142 1.64, N94 1.73, N99 1.95, N79 2.05, Cl144 2.55", "Cl144": "H145 1.48, Si85 2.55", "H145": "Cl144 1.48"}, "bader_charges_e": {"N79": -2.14, "Si85": 3.16, "Cl144": -0.5, "H145": 0.39, "sum over the atoms from the gas": -0.12}, "gap_eV": {"r²SCAN+rVV10": 4.61, "HSE06-D3(BJ)": 5.01}, "dipole_e_Å": -1.22}, {"state": "the path's end", "is": "a minimum", "energy_eV": -1.03, "lengths_Å": {"Si85–Cl144": 2.04, "N79–H145": 1.02, "Cl144–H145": 3.78, "Si85–N79": 4.32}, "stiff_vibrations_per_cm": [1564, 3466, 3506, 3590], "bonded_neighbours_Å": {"N79": "H145 1.02, Si43 1.70, Si67 1.70", "Si85": "F142 1.58, F133 1.58, N94 1.71, Cl144 2.04", "Cl144": "Si85 2.04", "H145": "N79 1.02"}, "bader_charges_e": {"N79": -2.02, "Si85": 3.15, "Cl144": -0.74, "H145": 0.47, "sum over the atoms from the gas": -0.28}, "gap_eV": {"r²SCAN+rVV10": 4.63, "HSE06-D3(BJ)": 5.02}, "dipole_e_Å": -1.07, "other_bonds_since_the_reactants": "Si85–N99 parted"}]}, "structures": {"about": "Positions in Å of the reacting groups and the atoms that hold them, with the vacuum along +z. The minima and saddles are r²SCAN+rVV10's. The slab is periodic in its plane, so two bonded atoms may be printed a cell apart.", "the path's start": "Si43 1.51 2.19 10.14; Si67 2.65 -0.18 11.60; N79 1.92 1.38 11.61; Si85 1.71 2.11 13.25; N94 2.24 3.76 13.16; N99 -0.20 2.34 12.95; F133 2.95 1.22 13.87; F142 1.07 1.94 14.81; Cl144 2.02 -0.58 16.42; H145 1.68 0.54 15.87", "the saddle": "Si43 1.48 2.15 10.18; Si67 2.69 -0.22 11.60; N79 1.75 1.27 11.72; Si85 1.57 2.26 13.51; N94 2.23 3.81 13.11; N99 -0.28 2.62 13.02; F133 2.79 1.32 14.07; F142 1.06 2.59 15.03; Cl144 0.24 0.13 13.94; H145 0.73 0.49 12.60", "the path's end": "Si43 1.50 2.21 10.10; Si67 2.69 -0.22 11.57; N79 2.02 1.34 11.46; Si85 2.05 3.50 15.21; N94 2.29 3.95 13.57; N99 -0.20 2.41 12.95; F133 2.23 4.74 16.17; F142 0.63 2.89 15.54; Cl144 3.35 2.08 15.85; H145 2.14 1.95 12.27"}, "notes_on_the_results": {"doubts": ["The crystal's own narrow channels run straight through the slab, to its held back. Its lowest empty level lies at its back.", "By the path's end, Si85–N99 parted too. The equation doesn't show that, and the energies include it."]}, "run_times": ["search for the lowest product with the learned potential PET-MAD and D3(BJ), 4 runs (143 to 145 atoms): 277 to 978 s each on 16 vCPUs (AMD EPYC).", "relaxations with the learned potential PET-MAD and D3(BJ) (143 atoms): 330 s on 8 vCPUs (Intel Xeon).", "search for the step's paths with the learned potential PET-MAD and D3(BJ) (145 atoms): 7,246 s on 16 vCPUs (AMD EPYC).", "starts for a second search with the learned potential PET-MAD and D3(BJ) (145 atoms): 293 s on 8 vCPUs (Intel Xeon).", "searches for saddles and their ends with a learned potential, and not DFT (145 atoms): 74 s on one shared H100.", "single points on a second search's paths with the learned potential PET-MAD and D3(BJ) (145 atoms): 55 s on 4 vCPUs (Intel Xeon).", "first guesses at the step's saddles with the learned potential PET-MAD and D3(BJ) (145 atoms): 336 s on 16 vCPUs (AMD EPYC).", "relaxations with a learned potential, and not DFT (145 atoms): 55 s on one shared H100.", "checks of the proposed structures with the learned potential PET-MAD and D3(BJ) (145 atoms): 28 s on 8 vCPUs (AMD EPYC).", "search for adsorbed complexes with the learned potential PET-MAD and D3(BJ), 2 runs (145 atoms): 482 to 577 s each on 16 vCPUs (Intel Xeon).", "single points of a molecule or a capped cluster in HSE06-D3(BJ), ωB97M-V, r²SCAN+rVV10, in a triple-zeta basis, in PySCF, 2 runs (2 to 22 atoms): 6 to 207 s each on 8 vCPUs (AMD EPYC).", "CCSD(T) of a molecule or a capped cluster in a triple-zeta basis, with MP2 in a quadruple-zeta one, in PySCF, 4 runs (22 to 24 atoms): 1,435 to 3,413 s each on 16 vCPUs (AMD EPYC, Intel Xeon).", "CCSD(T) of a molecule or a capped cluster in a triple-zeta basis, with MP2 in a quadruple-zeta one, in PySCF (2 atoms): 8 s on 8 vCPUs (AMD EPYC).", "single points of a molecule or a capped cluster in HSE06-D3(BJ), ωB97M-V, r²SCAN+rVV10, in a triple-zeta basis, in PySCF, 3 runs (24 atoms): 179 to 263 s each on 16 vCPUs (AMD EPYC, Intel Xeon)."]}